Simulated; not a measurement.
{"film": "amorphous Ga–Zn oxide (Ga:Zn = 1:1)", "defect": "one added H", "method": "Plane-wave PAW DFT in VASP 6.6.1, with the potentials In_d, Ga_d_GW, Zn, O and H, at 450 eV, in a periodic amorphous cell of about 72 metal atoms, made self-consistent at the one k-point (¼, ¼, ¼). Each run begins with a rough one in PBEsol, which in a charged cell gives a BRMIX warning, as it starts from neutral atoms. Every run is a single point at a structure that r²SCAN relaxed in our DFT code, in a cell that a learned potential had quenched. A defect's structure is a minimum from a search about one site. It needn't be the lowest there, nor its charge the stable one. The cell has one defect for about 100 O, and a uniform background cancels any charge. Its O are matched to the perfect film's by the least movement, which also names any vacant site, and a distance from the defect is from the nearest of that site and its H. r²SCAN and LAK are meta-GGAs, and HSE06 is a screened hybrid. A shift is a core electron's binding energy, as XPS sees it, less its element's mean in the perfect cell. An initial-state shift has no hole, and is that of the depth of r²SCAN's 1s level, for the metals too. A shift with the hole comes from the cost in total energy of taking an electron from one atom's O 1s, In 3d, Ga 2p or Zn 2p shell and out of the cell, while the valence electrons relax, without spin, and the atoms and the other core electrons are held. That cost less the 1s level's depth is set against its mean over eight O, or two atoms of that metal, drawn at random from the perfect cell, and the difference is added to the initial-state shift. A defect's cell is aligned with the perfect one on the levels of the half of the atoms that lie furthest from the defect. The atoms described are any hydroxyl's O, the nearest metal to any H on metal and, where electrons are trapped, the nearby metal or pair of metals whose spheres gain most s electrons in r²SCAN. Beside an H, those must also match the metals that hold the electrons in our DFT code. If that leaves no O or no metal, the most changed one is added, which is that within 4 Å whose 1s level the defect moves most, up or down. In, Ga and Zn count as bonded to O within 2.65, 2.35 and 2.5 Å, and to H within 2.45, 2.2 and 2.25, and H to O within 1.3.", "film's_making": "The film is modelled by 8 cubic, periodic and stoichiometric cells of 162 atoms, with no surface and no hydrogen of their own. A learned potential cooled each from a melt, at 10 K/ps from 1,900 to 700 K, at no pressure. r²SCAN relaxed the cells to zero pressure, though a cube keeps a shear stress of about 1 GPa, and aged them: it put a vacancy (neutral, and +2) or a proton at each O, or a hydride beside each metal atom, relaxed, undid that and relaxed again, and kept any form that was over 0.04 eV lower with no O–O or metal–metal bond. A wider search can still find lower ones. A sputtered or ALD film isn't made so, and its structure may differ.", "known_errors": "An initial-state shift can have the wrong sign beside a defect: in our first 450 or so defects, r²SCAN's hole added 0.4 to 1.0 eV at a hydroxyl, and took 0.3 to 1.0 eV from a metal with trapped electrons, 0.2 ± 0.1 from a hydride's metal and 0.1 ± 0.2 from an O beside a vacancy. Beside a charged defect that was alone, with no free carriers, the shifts would be roughly 0.2 eV higher for each positive charge and lower for each negative one, which can be 100% of them, and that isn't added. The few drawn atoms leave the zero of the shifts with a hole unsure by about 0.04 eV, or 8% of a shift of 0.5 eV. In five defects' cells, a cutoff of 600 eV or four k-points moved r²SCAN's shifts by at most 0.01 eV, or 2% of their mean size. Between gases, such shifts were within about 5% of those of PySCF with all electrons, though each metal had only two or three gases. No larger cell was tried, and no second code has repeated a film.", "lab_check": "Against hydroxyls' measured O 1s shifts in eight crystalline hydroxides and oxyhydroxides, r²SCAN's were 14% (0.16 eV) off on average, mostly too small, which passes our bar of 25%. LAK's and HSE06's were 12% off. In amorphous InGaZnO₄, ZnGa₂O₄ and ZnAl₂O₄, seven separations of O 1s from a metal's line, less the same in that metal's own oxide, were 92% (0.23 eV) off in r²SCAN, which misses that bar, though the sources themselves scatter by 0.1 to 0.3 eV. The shifts of metal–metal bonds in GaSe and InSe had the right sign and were 33% too small, but are too few for a test. No shift at a vacancy or a hydride was checked.", "series": "XPS shifts: added H atoms in amorphous Ga–Zn oxide (Ga:Zn = 1:1)", "cell": {"name": "cell 3, site 80", "atoms_with_no_defect": "Ga36 Zn36 O90", "side_Å": 12.71, "film's_density_g/cm³": 5.17}, "charge": "+1", "hydrogen_is": "a hydroxyl", "atoms_within_4_Å_of_the_defect_or_described_below,_by_their_numbers_in_this_cell,_xyz_in_Å": "H 162: 0.00 0.00 0.00; O 158: -0.79 -0.40 0.43; O 80: 1.28 1.06 -0.40; Zn 39: -0.36 2.29 -0.36; Ga 10: -2.56 -0.07 -0.27; Ga 24: 2.18 0.61 1.23; Zn 71: -0.51 -2.51 0.64; Zn 53: -1.06 -0.22 2.42; O 76: 0.91 0.58 2.53; O 125: -1.99 -0.94 -1.92; Ga 8: 1.98 0.61 -2.07; O 144: 2.39 -1.24 1.17; O 160: -2.23 1.73 -0.83; O 132: 0.88 -3.02 -0.52; O 110: -0.26 -2.05 2.59; Ga 23: 2.50 -2.18 -0.46; O 116: -0.20 3.05 1.41; Zn 67: -1.11 0.14 -3.21; O 102: 0.77 0.13 -3.34; O 85: -3.06 -0.41 1.63; O 126: 3.03 -0.88 -1.72; O 111: -2.31 -2.83 0.12; Ga 30: 0.28 2.23 2.99; Ga 9: 1.66 -2.18 2.66", "about_this_form": ["A wider search in r²SCAN has since found a lower form at this site and charge."], "atoms": [{"line": "O 1s of atom 158", "is": "a hydroxyl's O", "neighbours_(and_how_many_O_each_metal_has)": "Ga at 1.93 Å (5 O), Zn at 2.02 Å (5 O), Zn at 2.14 Å (4 O); H at 0.983 Å", "from_the_defect_Å": 0.98, "in_the_perfect_film": "Ga at 1.88 Å (5 O), Zn at 1.96 Å (5 O), Zn at 2.00 Å (4 O), Zn at 2.13 Å (5 O)", "moved_from_there_Å": 0.34, "initial-state_shift_in_r²SCAN_eV": 0.63, "of_which_the_change_from_the_perfect_film_eV": 1.08, "shift_with_the_hole_eV": {"r²SCAN": 1.14, "LAK": 1.26, "HSE06": 1.16}}, {"line": "Zn 2p of atom 39", "is": "the most changed metal within 4 Å", "neighbours": "O at 1.93, 1.99, 2.01 and 2.05 Å; nearest metal Zn at 3.16 Å", "from_the_defect_Å": 2.34, "in_the_perfect_film": "O at 1.98, 2.01, 2.07, 2.13 and 2.23 Å; nearest metal Ga at 2.97 Å", "moved_from_there_Å": 0.39, "initial-state_shift_in_r²SCAN_eV": 0.54, "of_which_the_change_from_the_perfect_film_eV": 0.52, "shift_with_the_hole_eV": {"r²SCAN": 0.69, "LAK": 0.73, "HSE06": 0.73}}], "other_atoms_within_4_Å": {"columns": "the atom (and its neighbours), its distance from the defect in Å, its initial-state shift in r²SCAN, and the change in that from the perfect film, in eV", "rows": ["O 80 (Ga2Zn) 1.71 0.70 0.67", "Ga 10 (5 O) 2.57 0.16 0.28", "Ga 24 (4 O) 2.58 0.17 0.33", "Zn 71 (4 O) 2.64 0.15 0.16", "Zn 53 (5 O) 2.65 0.42 0.18", "O 76 (Ga2Zn) 2.75 -0.35 0.17", "O 125 (Ga2Zn2) 2.92 -0.03 0.03", "Ga 8 (4 O) 2.92 0.24 0.18", "O 144 (Ga3) 2.94 0.57 0.10", "O 160 (Ga2Zn) 2.94 0.38 0.38", "O 132 (Ga2Zn) 3.19 0.03 0.11", "O 110 (Ga2Zn2) 3.31 0.65 0.14", "Ga 23 (4 O) 3.35 0.27 0.07", "O 116 (Ga2Zn) 3.37 0.28 0.16", "Zn 67 (4 O, was 3 O) 3.39 0.42 -0.16", "O 102 (GaZn2) 3.43 -0.07 0.03", "O 85 (Ga2Zn2) 3.49 0.52 0.26", "O 126 (Ga3) 3.60 0.70 0.08", "O 111 (GaZn2) 3.65 -0.27 0.10", "Ga 30 (4 O) 3.74 0.28 0.06", "Ga 9 (4 O) 3.82 0.10 0.07"]}, "initial-state_shifts_in_r²SCAN_of_the_cell's_89_O_other_than_a_hydroxyl's": {"mean_change_from_the_perfect_film_of_the_12_within_4_Å_eV": 0.19, "greatest_eV": {"here": 1.11, "at_the_same_sites_in_the_perfect_film": 1.06}, "number_over_+0.8_eV": {"here": 6, "at_the_same_sites_in_the_perfect_film": 5}}, "rough_addition_to_the_shifts_beside_the_defect_if_it_were_alone,_with_no_background_or_free_carriers,_as_a_point_charge_in_the_film's_calculated_static_permittivity_eV": 0.24, "mean_seconds_for_one_hole_on_16_vCPUs,_with_the_last_two_starting_from_r²SCAN's_orbitals": {"the start in PBEsol": 282, "r²SCAN": 354, "LAK": 328, "HSE06": 2856}, "run_times": ["r²SCAN ground state, with core levels and field gradients, in VASP, 2 runs (162 to 163 atoms): 385 to 619 s each on 16 vCPUs (Intel Xeon).", "single points with a core hole in r²SCAN, then LAK, then HSE06, in VASP, 2 runs (163 atoms): 3,352 to 4,293 s each on 16 vCPUs (AMD EPYC).", "LAK ground state, with core levels and field gradients, in VASP (163 atoms): 484 s on 16 vCPUs (AMD EPYC).", "HSE06 ground state, with core levels and field gradients, in VASP (163 atoms): 3,644 s on 16 vCPUs (AMD EPYC)."]}